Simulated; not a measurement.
{"formula": "Sm2Si2O7", "space_group": "P2_1/c", "property": "refractive index and optical absorption", "method": {"name": "r²SCAN by independent particles, moved to HSE06's gap, without excitons, local fields, phonons or spin–orbit coupling", "program": "our DFT code", "known_error": "We have no test with 4f electrons held in the core, and in our tests on 54 other crystals with direct gaps over 1.2 eV, it missed the refractive index measured below the gap by 3% on average."}, "notes": ["The 4f electrons of Sm are held in the core, so every transition from or to them is missing, and the real crystal can absorb light below these onsets.", "The onsets share the error of HSE06's gap. In our tests on 19 crystals other than halides to which it gave over 6 eV, HSE06 missed the measured gap, mostly an edge of absorption, by 0.65 eV on average, and was usually too narrow.", "Coordinates of k are in the reciprocal axes of the conventional cell.", "The remaining notes are on the crystal's structure and ground state.", "The measured crystal that matches it was made under high pressure, and may be only metastable at normal pressure.", "Sm is calculated as trivalent, with its 4f electrons held in the core, so their moment and levels are left out. Its PAW file is pslibrary's, regenerated with an added f projector that was set by agreement with VASP.", "Sm's empty 4f level may really lie below the conduction band, and narrow the gap.", "The gap in r²SCAN is usually too narrow, unless a real 4f level lies inside it."], "structure": {"cell": {"a": 6.598, "b": 6.68, "c": 12.616, "beta": 107.96}, "sites": [["Sm", "4e", 0.029, 0.107, 0.3616], ["Sm", "4e", 0.355, 0.1832, 0.1565], ["Si", "4e", 0.2075, 0.5746, 0.3909], ["Si", "4e", 0.396, 0.6746, 0.085], ["O", "4e", 0.0026, 0.7198, 0.3339], ["O", "4e", 0.1617, 0.1084, 0.9621], ["O", "4e", 0.2234, 0.009, 0.5488], ["O", "4e", 0.2932, 0.5054, 0.2891], ["O", "4e", 0.2965, 0.6703, 0.654], ["O", "4e", 0.3772, 0.0863, 0.3424], ["O", "4e", 0.4051, 0.7148, 0.4691]], "relaxed_in": "r²SCAN", "starting_structure": "a measured one from the Crystallography Open Database"}, "values": {"refractive_index_at_long_wavelengths": 1.81, "electronic_permittivity": 3.27, "refractive_index_at_589_nm": 1.83, "refractive_index_at_589_nm_by_polarisation": {"along b": 1.81, "at 28° from a": 1.82, "at 46° from c": 1.84}, "birefringence_at_long_wavelengths": 0.025, "birefringence_at_589_nm": 0.026, "abbe_number": 62, "onset_of_direct_absorption_at_1_per_μm_eV": 6.8, "onset_above_band_gap_eV": 0.3, "onset_of_direct_absorption_at_10_per_μm_eV": 7.67, "direct_absorption_at_589_nm_per_μm": 0, "efficiency_of_an_ideal_solar_cell_0.5_μm_thick_by_direct_absorption_percent": 0.0}, "measured": ["Measured on Sm2Si2O7 (phase not stated): refractive index 1.775 (at 589 nm, greatest principal value).", "Measured on Sm2Si2O7 (phase not stated): refractive index 1.765 (at 589 nm, least principal value)."], "ground_state": {"method": "r²SCAN", "program": "our DFT code", "energy_above_hull_meV_per_atom": 0, "magnetic_order_without_4f_moments": "none"}, "notes_on_the_results": {"notes": ["Every transition is moved up by 1.15 eV, which makes the least direct gap 6.50 eV, as in HSE06. That is also its band gap.", "The transition across r²SCAN's least direct gap, at the zone-boundary point k = (0.5, 0, 0), is forbidden or nearly so: its Kane energy 2|p|²/m is under 0.01 eV. The first transition at that point whose mean Kane energy is 1 eV or more lies 1.53 eV higher.", "Direct absorption that is under 1 per μm, but can still matter in a thick piece, begins at the least direct gap of 6.50 eV.", "Some polarisation reaches 1 per μm at 6.76 eV, and at 7.16 eV all of them do, a spread of 0.41 eV. The first polarisation lies nearly perpendicular to the ab plane and the last at 45° from a, 48° apart. In between, the strongest absorption falls back to 1.2 per μm, at 6.94 eV.", "Up to 14 eV, the mean ε₂, smoothed by 0.1 eV, has a peak of 5.3 at 10.3 eV."]}, "run_times": {"this_property": ["Our DFT code, HSE06 single point with band energies (44 atoms, 12 k-points, bands at 6 k-points): 9.9 min on 16 vCPUs (Intel Xeon Platinum 8488C).", "Our DFT code, r²SCAN single point with independent-particle optics (44 atoms, 36 k-points, 18-point k-mesh for the optics, 303 bands, k·p interpolation between the k-points): 67 s on 16 vCPUs (Intel Xeon).", "Our DFT code, r²SCAN single point with independent-particle optics (44 atoms, 36 k-points, 1 k-point for the optics, 118 empty bands): 14 s on 16 vCPUs (AMD EPYC).", "Together these used 3.0 vCPU-hours."]}}